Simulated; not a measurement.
{"title": "On α-AlF₃(11-20), one Al atom takes 2 hfac in exchange for the surface's halide", "sort": "ligand exchange", "process": "A model of a step in thermal atomic layer etching. Materials and reagents are varied systematically, so this pair needn't be a known or workable etch.", "surface": "α-AlF₃(11-20). The reacting atom is one of the top Al atoms, chosen for its low coordination. It starts with 5 F as neighbours, of which 1 F is terminal.", "notation": "Each energy is that of its equation's right side less the left, so it's negative where energy is released. What isn't in square brackets is a gas. hfac is hexafluoroacetylacetonate.", "series": [{"series": "On fluorides and fluorinated surfaces, a metal atom takes 2 hfac in exchange for the surface's halide", "what_changes": "the surface", "here": "α-AlF₃(11-20)"}, {"series": "On surfaces of AlF₃, a metal atom takes 2 hfac in exchange for the surface's halide", "what_changes": "the face or the site", "here": "α-AlF₃(11-20)"}, {"series": "On α-AlF₃(11-20), one Al atom takes 2 of an anionic ligand in exchange for the surface's halide", "what_changes": "the ligand", "here": "hfac"}, {"series": "On α-AlF₃(11-20), one Al atom takes one hfac after another", "what_changes": "their number", "here": 2}], "method": {"slab": "The slab was cut from the crystal, at r²SCAN+rVV10's lattice, as a stoichiometric and nonpolar one whose ending the learned potential PET-MAD chose. Both its sides were relaxed in r²SCAN+rVV10 before its lowest atoms were held. For this record DFT relaxed all but the 20 held atoms of the slab's 128 (Al₃₂F₉₆), in a periodic cell of 11.85 by 12.49 Å at 69° (1.39 nm²) that is 30 Å high.", "dft": "Plane-wave PAW DFT in our DFT code, with a cutoff of 570 eV (around which the plane waves fade out), the Γ point alone, Gaussian smearing of 0.02 eV and a dipole correction. Each gas is one molecule in a box, at the same cutoff. Structures were converged on r²SCAN+rVV10's own forces, to 0.03 eV/Å unless a doubt says otherwise, by our optimiser, in which a learned potential only chooses the next point. Each energy is then a single point with a search for lower electronic states, magnetic ones included. The values in HSE06-D3(BJ), rev-vdW-DF2, RPBE and ωB97M-V are such single points on r²SCAN+rVV10's structures, and not those methods' own minima or saddles. RPBE has no dispersion term, so can put a state that dispersion binds, as it does a large adsorbed molecule, far too high.", "search": "Each changed surface was searched with the potential PET-MAD-S 1.6, learned from r²SCAN without spin, with D3(BJ) added, in 144 to 480 relaxations from random starts, short hot dynamics, ligands placed anew and hops of anions. Only forms in which every ligand is whole and bonded to the reacting atom, and no other metal atom has moved by over 1.6 Å, were counted. Those counts include a deeper search, from new starts and with more moves of anions, for the surface with 2 hfac on its Al atom and 2 F fewer and the surface without its Al atom and 3 F. The vacancy was also searched without the limit on moves. Molecules' shapes and spins were searched with the learned potential OrbMol-v2. DFT relaxed the lowest one or few of each, and its own lowest is given. A lower form may exist.", "crystal": "The bulk crystal is AlF₃ in the space group R-3c, relaxed in r²SCAN+rVV10, with a 5×5×5 mesh of k-points."}, "known_errors": ["This sort missed our check against the temperatures at which chlorosilanes and TiCl₄ begin to etch fluoride powders, which tests only an order. Over 17 cases, the energy of an atom's whole removal from one flat face in r²SCAN+rVV10 put 28 of 38 like pairs (74%) in the measured order, where the mark was 75% and chance gives 50%. Those cases rest on seven slabs, and no other ligand or sort of surface was tested.", "A search with twice the effort and another seed led DFT to a form of one of the changed surfaces over 0.1 eV lower in 11 of 46 repeated cases (by up to 1.33 eV). Those repeats were made without any deeper search. On halides, slabs with 1.5 to 2.1 times the atoms changed 12 cases' energies by 0.076 eV on average (2.1% of their mean size), and by at most 0.22. VASP, on the same structures and where it found the same total moments, changed 26 cases' energies by 0.035 eV on average (1.3% of their mean size), and by at most 0.18. A finer k-mesh changed 24 cases' energies by 0.007 eV on average (0.2% of their mean size), and by at most 0.08.", "With two or more ligands on the atom, one search alone can miss a far lower form. ", "Molecules and crystals passed our check of the changes between like cases, against measured or tabulated enthalpies, which include the vibrations that these energies lack. r²SCAN+rVV10's mean errors, with their shares of the enthalpies' mean size, were 0.17 eV (5%) for 19 sublimations of halides, 0.10 eV (9%) for 13 gaseous dimers and adducts, 0.31 eV (33%) for 9 gas reactions that each exchange two to four F for Cl (half of it from InF₃ alone) and 0.33 eV (35%) for 4 reactions that form gaseous acetylacetonates. In the first two groups its values mostly lie above the enthalpies. On r²SCAN+rVV10's structures the four shares were 4, 8, 50 and 52% in HSE06-D3(BJ); 11, 10, 39 and 46% in rev-vdW-DF2; 43, 42, 41 and 53% in RPBE; 4, 5, 35 and 24% in ωB97M-V.", "Energies are electronic ones, extrapolated to no smearing, with no zero-point, thermal or entropy terms and no spin–orbit coupling. They hold for this slab and coverage, and the slab's size wasn't varied for this case.", "These are differences between minima. No barrier was calculated, nor any decomposition of the ligands, and each gas is the one written molecule, though some would condense or form larger ones."], "values": [{"quantity": "energy to take up the last ligand from its acid", "definition": "[the surface with 1 hfac on its Al atom and 1 F fewer] + Hhfac → [the surface with 2 hfac on its Al atom and 2 F fewer] + HF", "eV": {"r²SCAN+rVV10": -0.58, "HSE06-D3(BJ)": -0.39, "rev-vdW-DF2": -0.31, "RPBE": 1.01, "ωB97M-V": -0.6}, "agreement": "The 4 methods with dispersion agree on the sign, and span 0.29 eV, or 50% of r²SCAN+rVV10's value. RPBE, without dispersion, has the opposite sign to r²SCAN+rVV10."}, {"quantity": "energy for the atom to leave with its ligands", "definition": "[the surface with 2 hfac on its Al atom and 2 F fewer] → [the surface without its Al atom and 3 F] + AlF(hfac)₂", "eV": {"r²SCAN+rVV10": 5.11, "HSE06-D3(BJ)": 4.38, "rev-vdW-DF2": 4.0, "RPBE": 0.81, "ωB97M-V": 4.9}, "agreement": "The 4 methods with dispersion agree on the sign, and span 1.11 eV, or 22% of r²SCAN+rVV10's value. RPBE, without dispersion, has the same sign as r²SCAN+rVV10."}, {"quantity": "energy for the atom to leave as its plain halide", "definition": "[the starting surface] → [the surface without its Al atom and 3 F] + AlF₃", "eV": {"r²SCAN+rVV10": 4.28, "HSE06-D3(BJ)": 3.91, "rev-vdW-DF2": 3.52, "RPBE": 2.24, "ωB97M-V": 4.06}, "agreement": "The 4 methods with dispersion agree on the sign, and span 0.76 eV, or 18% of r²SCAN+rVV10's value. RPBE, without dispersion, has the same sign as r²SCAN+rVV10."}, {"quantity": "energy of the whole removal from this site", "definition": "[the starting surface] + 2 Hhfac → [the surface without its Al atom and 3 F] + AlF(hfac)₂ + 2 HF", "eV": {"r²SCAN+rVV10": 3.21, "HSE06-D3(BJ)": 2.87, "rev-vdW-DF2": 2.69, "RPBE": 1.77, "ωB97M-V": 2.98}, "agreement": "The 4 methods with dispersion agree on the sign, and span 0.52 eV, or 16% of r²SCAN+rVV10's value. RPBE, without dispersion, has the same sign as r²SCAN+rVV10."}, {"quantity": "energy of the vacancy's healing", "definition": "[the surface without its Al atom and 3 F] → [the surface without its Al atom and 3 F, with its other metal atoms free to change sites]", "eV": {"HSE06-D3(BJ)": -0.85, "rev-vdW-DF2": -0.84, "RPBE": -0.67, "ωB97M-V": -0.92}}, {"quantity": "energy of the whole removal from the bulk crystal", "definition": "[one Al atom's share of the bulk crystal] + 2 Hhfac → AlF(hfac)₂ + 2 HF", "eV": {"r²SCAN+rVV10": 2.36, "HSE06-D3(BJ)": 2.1, "rev-vdW-DF2": 2.0, "RPBE": 1.35, "ωB97M-V": 2.17}, "agreement": "The 4 methods with dispersion agree on the sign, and span 0.36 eV, or 15% of r²SCAN+rVV10's value. RPBE, without dispersion, has the same sign as r²SCAN+rVV10."}], "notes": ["In the search for the surface with 2 hfac on its Al atom and 2 F fewer, the learned potential met a form 0.68 eV below its own lowest, in which a ligand was no longer bonded to the reacting atom, and which DFT didn't calculate. That form was passed over, so the state may be metastable.", "The energies of leaving and removal are to the vacancy at the atom's own site. Adding the energy of healing gives them once its neighbours have moved."], "states": {"about": "All of these are r²SCAN+rVV10's, unless a key names another method. An atom's number is its place in the cell, and a bonded neighbour is any atom within about 1.3 times the sum of the covalent radii. A slab's gap and edges are those of the whole thin slab at its k-points, surface states and underside included, so they aren't the material's own. Where a molecule has no bound empty level, its LUMO is a state of its box. The dipole is the whole cell's, and is positive where its positive end is on top. Numbers differ from state to state. Positions are those of the reacting atom, its ligands and their bonded neighbours, or of the atoms around a vacancy, with the vacuum along +z.", "each": [{"state": "the starting surface", "formula": "Al₃₂F₉₆", "bonded_neighbours_Å": {"Al32": "F117 1.64, F90 1.76, F87 1.79, F86 1.81, F102 1.83"}, "bonds_that_tie_it_to_the_surface_Å": {"Al32": [1.76, 1.79, 1.81, 1.83]}, "bader_charges_e": {"Al32": 2.65}, "gap_eV": {"r²SCAN+rVV10": 7.12, "HSE06-D3(BJ)": 8.54}, "band_edges_from_the_vacuum_eV": {"r²SCAN+rVV10": {"highest_filled": -10.54, "lowest_empty": -3.43}, "HSE06-D3(BJ)": {"highest_filled": -11.74, "lowest_empty": -3.2}}, "dipole_e_Å": 0.0, "positions_Å": "Al32 2.21 5.83 14.37; F86 1.20 7.26 14.83; F87 0.74 5.15 13.60; F90 2.78 6.72 12.96; F102 3.07 4.34 13.75; F117 3.17 5.92 15.69"}, {"state": "the surface with 1 hfac on its Al atom and 1 F fewer", "formula": "Al₃₂C₅HO₂F₁₀₁", "bonded_neighbours_Å": {"Al32": "F87 1.81, F90 1.82, F86 1.82, F102 1.83, O128 1.84, O140 1.84"}, "bonds_that_tie_it_to_the_surface_Å": {"Al32": [1.81, 1.82, 1.82, 1.83]}, "ligands'_bonds_to_metal_atoms_Å": ["hfac: O128–Al32 1.84, F139–Al25 2.11, O140–Al32 1.84"], "rise_from_its_starting_place_Å": 0.1, "bader_charges_e": {"Al32": 2.65, "O128": -1.3, "O140": -1.31, "sum over the ligands": -0.86}, "gap_eV": {"r²SCAN+rVV10": 3.51, "HSE06-D3(BJ)": 4.38}, "dipole_e_Å": 0.82}, {"state": "the surface with 2 hfac on its Al atom and 2 F fewer", "formula": "Al₃₂C₁₀H₂O₄F₁₀₆", "other_starts_relaxed_by_dft_lie_higher_by_eV": [0.0], "bonded_neighbours_Å": {"Al32": "O153 1.81, O139 1.83, F102 1.82, F87 1.83, F86 1.83, F90 1.84"}, "bonds_that_tie_it_to_the_surface_Å": {"Al32": [1.82, 1.83, 1.83, 1.84]}, "ligands'_bonds_to_metal_atoms_Å": ["hfac: O127–Al24 1.81, O139–Al32 1.83", "hfac: O141–Al24 1.83, O153–Al32 1.81"], "rise_from_its_starting_place_Å": 0.16, "bader_charges_e": {"Al32": 2.66, "O127": -1.35, "O139": -1.34, "O141": -1.34, "O153": -1.35, "sum over the ligands": -1.75}, "gap_eV": {"r²SCAN+rVV10": 3.08, "HSE06-D3(BJ)": 3.92}, "band_edges_from_the_vacuum_eV": {"r²SCAN+rVV10": {"highest_filled": -7.63, "lowest_empty": -4.55}, "HSE06-D3(BJ)": {"highest_filled": -8.13, "lowest_empty": -4.21}}, "dipole_e_Å": 0.9, "positions_Å": "Al24 4.00 2.90 14.53; Al32 2.12 5.78 14.53; F86 1.18 7.30 14.90; F87 0.72 5.23 13.50; F90 2.75 6.66 13.04; F102 3.06 4.34 13.92; O127 2.59 2.35 15.52; C128 2.14 2.15 16.69; C129 2.58 0.81 17.31; F130 3.85 0.94 17.74; F131 2.57 -0.15 16.38; F132 1.82 0.43 18.33; C133 1.32 2.99 17.40; C134 0.92 4.24 16.91; C135 -0.19 5.01 17.66; F136 -0.99 4.20 18.36; F137 -0.92 5.72 16.81; F138 0.40 5.86 18.52; O139 1.41 4.83 15.92; H140 0.87 2.63 18.32; O141 4.71 3.84 15.93; C142 5.20 4.44 16.91; C143 6.31 3.67 17.66; F144 7.13 4.48 18.33; F145 7.03 2.94 16.80; F146 5.73 2.83 18.54; C147 4.80 5.68 17.41; C148 3.98 6.52 16.70; C149 3.56 7.87 17.32; F150 4.31 8.23 18.35; F151 2.28 7.76 17.74; F152 3.59 8.83 16.39; O153 3.53 6.32 15.53; H154 5.25 6.04 18.32"}, {"state": "Hhfac", "formula": "C₅H₂O₂F₆", "bonded_neighbours_Å": {"H1": "O14 1.01"}, "bader_charges_e": {"H1": 0.65, "O14": -1.16}}, {"state": "HF", "formula": "HF", "bonded_neighbours_Å": {"H1": "F2 0.92"}, "bader_charges_e": {"H1": 0.72, "F2": -0.72}}, {"state": "the surface without its Al atom and 3 F", "formula": "Al₃₁F₉₃", "other_starts_relaxed_by_dft_lie_higher_by_eV": [0.06, 0.1, 0.26, 0.53], "bonded_neighbours_Å": {"F113": "Al21 1.68", "F85": "Al16 1.67", "Al21": "F113 1.68, F88 1.82, F90 1.83, F87 1.83, F101 1.85, F89 1.87", "Al30": "F112 1.61, F73 1.71, F83 1.71, F108 1.75", "Al24": "F116 1.61, F106 1.71, F98 1.71, F104 1.71"}, "gap_eV": {"r²SCAN+rVV10": 6.67, "HSE06-D3(BJ)": 8.06}, "dipole_e_Å": 0.44, "positions_Å": "Al21 15.94 7.26 12.10; Al24 15.96 2.72 14.42; Al30 12.26 8.63 14.19; F85 12.39 5.20 13.55; F113 14.55 6.82 12.94"}, {"state": "AlF(hfac)₂", "formula": "AlC₁₀H₂O₄F₁₃", "bonded_neighbours_Å": {"Al1": "F2 1.65, O29 1.83, O3 1.83, O17 1.89, O15 1.89"}, "bader_charges_e": {"Al1": 2.61, "F2": -0.87, "O3": -1.32, "O15": -1.28, "O17": -1.28, "O29": -1.32}, "homo_lumo_gap_eV": {"r²SCAN+rVV10": 3.45, "HSE06-D3(BJ)": 4.32}, "positions_Å": "Al1 11.35 9.92 8.15; F2 12.00 9.76 6.64; O3 10.23 11.32 8.51; C4 8.98 11.44 8.32; C5 8.45 12.84 8.65; F6 8.69 13.12 9.94; F7 9.07 13.75 7.91; F8 7.14 12.94 8.43; C9 8.12 10.45 7.88; C10 8.64 9.18 7.64; C11 7.70 8.03 7.22; F12 6.45 8.46 7.03; F13 8.14 7.48 6.09; F14 7.68 7.09 8.17; O15 9.84 8.84 7.77; H16 7.07 10.66 7.75; O17 12.74 11.03 8.80; C18 13.62 10.76 9.65; C19 14.66 11.88 9.84; F20 15.24 12.18 8.68; F21 15.62 11.53 10.71; F22 14.05 12.97 10.31; C23 13.72 9.58 10.40; C24 12.73 8.63 10.24; C25 12.75 7.35 11.08; F26 13.80 7.31 11.91; F27 11.64 7.28 11.82; F28 12.80 6.27 10.29; O29 11.75 8.68 9.43; H30 14.51 9.44 11.11"}, {"state": "AlF₃", "formula": "AlF₃", "bonded_neighbours_Å": {"Al1": "F4 1.63, F3 1.63, F2 1.63"}, "bader_charges_e": {"Al1": 2.6, "F4": -0.87}}, {"state": "the surface without its Al atom and 3 F, with its other metal atoms free to change sites", "formula": "Al₃₁F₉₃", "other_starts_relaxed_by_dft_lie_higher_by_eV": [0.0, 0.1], "bonded_neighbours_Å": {"F88": "Al30 1.76, Al21 1.79", "F85": "Al16 1.80, Al30 1.84", "Al30": "F113 1.63, F88 1.76, F73 1.78, F85 1.84, F83 1.87", "F100": "Al24 1.64", "Al27": "F111 1.62, F108 1.68, F109 1.72, F107 1.72"}, "gap_eV": {"r²SCAN+rVV10": 6.77, "HSE06-D3(BJ)": 8.18}, "dipole_e_Å": 0.13}]}, "run_times": ["r²SCAN+rVV10 relaxation in our DFT code, with the learned potential PET-MAD choosing the steps, 12 runs (124 to 154 atoms): 43 to 246 s each on 16 vCPUs (AMD EPYC, Intel Xeon).", "r²SCAN+rVV10 single point in our DFT code, with a search for lower electronic states, 12 runs (124 to 154 atoms): 50 to 117 s each on 16 vCPUs (AMD EPYC, Intel Xeon).", "search for low forms with the learned potential PET-MAD and D3(BJ), 7 runs (124 to 154 atoms): 1,359 to 4,691 s each on 16 vCPUs (AMD EPYC, Intel Xeon).", "search for low forms with the learned potential PET-MAD and D3(BJ) (128 atoms): 2,065 s on 32 vCPUs (Intel Xeon).", "rev-vdW-DF2 single point in our DFT code, with a search for lower electronic states, 5 runs (124 to 154 atoms): 34 to 61 s each on 16 vCPUs (AMD EPYC, Intel Xeon).", "RPBE single point in our DFT code, with a search for lower electronic states, 5 runs (124 to 154 atoms): 24 to 78 s each on 16 vCPUs (AMD EPYC, Intel Xeon).", "HSE06-D3(BJ) single point in our DFT code, with a search for lower electronic states, 5 runs (124 to 154 atoms): 11 to 15 s each on one H200.", "ωB97M-V single point in our DFT code, with a search for lower electronic states, 5 runs (124 to 154 atoms): 23 to 42 s each on one H200.", "search for a molecule's low forms with the learned potential OrbMol-v2, 4 runs (2 to 30 atoms): 16 to 238 s each on 8 vCPUs (AMD EPYC).", "r²SCAN+rVV10 relaxation of a molecule in our DFT code, with the learned potential OrbMol-v2 choosing the steps, 4 runs (2 to 30 atoms): 12 to 60 s each on 16 vCPUs (AMD EPYC).", "r²SCAN+rVV10 single point of a molecule in our DFT code, with a search for lower electronic states, 2 runs (15 to 30 atoms): 29 to 62 s each on 16 vCPUs (AMD EPYC).", "rev-vdW-DF2 single point of a molecule in our DFT code, with a search for lower electronic states, 2 runs (15 to 30 atoms): 20 to 34 s each on 16 vCPUs (AMD EPYC).", "RPBE single point of a molecule in our DFT code, with a search for lower electronic states, 2 runs (15 to 30 atoms): 13 to 21 s each on 16 vCPUs (AMD EPYC).", "HSE06-D3(BJ) single point of a molecule in our DFT code, with a search for lower electronic states (15 atoms): 19 s on one H200.", "ωB97M-V single point of a molecule in our DFT code, with a search for lower electronic states, 2 runs (15 to 30 atoms): 22 to 29 s each on one H200.", "r²SCAN+rVV10 single point of a molecule in our DFT code, with a search for lower electronic states, 2 runs (2 to 4 atoms): 29 to 32 s each on 8 vCPUs (AMD EPYC).", "rev-vdW-DF2 single point of a molecule in our DFT code, with a search for lower electronic states, 2 runs (2 to 4 atoms): 18 s each on 8 vCPUs (AMD EPYC).", "RPBE single point of a molecule in our DFT code, with a search for lower electronic states, 2 runs (2 to 4 atoms): 9 to 10 s each on 8 vCPUs (AMD EPYC).", "HSE06-D3(BJ) single point of a molecule in our DFT code, with a search for lower electronic states, 2 runs (2 to 4 atoms): 19 to 20 s each on 8 vCPUs (AMD EPYC).", "ωB97M-V single point of a molecule in our DFT code, with a search for lower electronic states, 2 runs (2 to 4 atoms): 63 to 66 s each on 8 vCPUs (AMD EPYC).", "HSE06-D3(BJ) single point of a molecule in our DFT code, with a search for lower electronic states (30 atoms): 20 s on one H100.", "r²SCAN+rVV10 single point of the bulk crystal in our DFT code, with a search for lower electronic states (8 atoms): 4 s on 16 vCPUs (AMD EPYC).", "rev-vdW-DF2 single point of the bulk crystal in our DFT code, with a search for lower electronic states (8 atoms): 4 s on 16 vCPUs (AMD EPYC).", "RPBE single point of the bulk crystal in our DFT code, with a search for lower electronic states (8 atoms): 3 s on 16 vCPUs (AMD EPYC).", "HSE06-D3(BJ) single point of the bulk crystal in our DFT code, with a search for lower electronic states (8 atoms): 42 s on 16 vCPUs (AMD EPYC).", "ωB97M-V single point of the bulk crystal in our DFT code, with a search for lower electronic states (8 atoms): 23 s on one H200."]}